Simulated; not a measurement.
{"formula": "NaTlO2", "space_group": "R-3m", "property": "relaxed structure and formation energy", "method": {"name": "r²SCAN", "program": "our DFT code", "known_error": "On oxides and halides in our tests, it missed measured formation enthalpies by 0.07 eV per atom and volumes by 1% on average. Its competing phases and elements may have used any of our builds. Put on one zero, their energies agreed within 0.13 meV per atom in nine of ten, but about one magnetic run in fifty ended in another state."}, "notes": ["A learned potential took the relaxation's first steps, and DFT finished it. No distortion of lower symmetry was looked for, except any that an order of spins or orbitals brings, so the crystal may be unstable against one.", "The values with spin–orbit coupling rest on a further run, with no atom moved. All the others leave it out. In our tests on six compounds, our DFT code and VASP differed by 0.01 eV per atom on average in the coupling's effect on the formation energy.", "The hull is built from a list of measured and predicted phases of these elements, in the same method. Most of those were relaxed by a learned potential and then loosely by DFT, which in a few left the potential's cell as it was.", "Without spin–orbit coupling, which lowers free atoms of Tl, Pb, Bi and Po, the cohesive energy is too high.", "The formation energy is relative to bcc Na, hcp Tl and O₂ molecules."], "structure": {"cell": {"a": 3.366, "c": 16.42}, "sites": [["Na", "3a", 0, 0, 0], ["Tl", "3b", 0, 0, 0.5], ["O", "6c", 0, 0, 0.242]], "relaxed_in": "r²SCAN", "before_relaxation": {"source": "a calculated one from the Materials Project", "space_group": "R-3m", "cell": {"a": 3.369, "c": 16.367}, "sites": [["Na", "3a", 0, 0, 0], ["Tl", "3b", 0, 0, 0.5], ["O", "6c", 0, 0, 0.2425]]}}, "values": {"formation_energy_eV_per_atom": -1.212, "energy_above_hull_meV_per_atom": 0, "cohesive_energy_eV_per_atom": 3.42, "band_gap_eV": 1.05, "gap_is_direct": false, "least_direct_gap_eV": 1.15, "density_g_per_cm3": 8.02, "volume_Å3_per_atom": 13.43, "magnetic_order": "none", "formation_energy_with_spin_orbit_eV_per_atom": -1.189, "band_gap_with_spin_orbit_eV": 1.0, "least_direct_gap_with_spin_orbit_eV": 1.1, "dimensions_of_bonding": 3, "is_polar": false, "nearest_neighbours_Å": {"Tl–O": 2.3, "Na–O": 2.45}, "neighbours": {"Na": "6 O at 2.45 Å [NaO₆ octahedron, angles 87 to 93°]", "Tl": "6 O at 2.30 Å [TlO₆ octahedron, angles 86 to 94°]", "O": "3 Tl at 2.30 Å and 3 Na at 2.45 Å"}, "shortest_distances_of_other_pairs_Å": {"Na–Tl": 3.36, "Na–Na": 3.37, "Tl–Tl": 3.37}, "lowest_mixture_of_other_formulas": [{"formula": "Tl2O3", "space_group": "Ia-3", "share_of_atoms": 0.5, "formation_energy_eV_per_atom": -0.783, "structure_is_from": "the Materials Project"}, {"formula": "Na5TlO4", "space_group": "Pbca", "share_of_atoms": 0.5, "formation_energy_eV_per_atom": -1.339, "structure_is_from": "the Materials Project"}], "energy_above_that_mixture_meV_per_atom": -151}, "measured": ["Measured at an unlisted temperature: a = 3.350 Å and c = 16.500 Å (Hoppe, Zeitschrift für anorganische und allgemeine Chemie 307, 174, 1961; COD 1538285). The relaxed volume is 0.5% larger. Only the cell is compared, since that entry's coordinates are uncertain."], "notes_on_the_results": {"notes": ["Through its 6 O, Na shares edges with 6 Na and 6 Tl, and corners with 6 Tl. Through its 6 O, Tl shares edges with 6 Na and 6 Tl, and corners with 6 Na.", "Another structure of this formula, one from the Materials Project in space group I4_1/amd, lies 13 meV per atom above the crystal.", "The relaxed crystal is itself among the listed phases, one from the Materials Project, and the Materials Project or the COD lists a sample in its space group.", "No moments survive from a start with parallel spins.", "The band gap is indirect, from the zone-boundary point k = (0, 0, 1.5) to Γ. The least direct gap lies at Γ. Here k is in the reciprocal axes of the conventional cell.", "At its size, the gap in r²SCAN is typically 20 to 40% too narrow, by our tests, and can be under half the real one."]}, "run_times": {"relaxation_and_ground_state": ["Our DFT code, r²SCAN single point, 3 runs (4 atoms): from 4 s (108 k-points) to 10 s (196 k-points, spin-polarised) on 4 vCPUs, summing to 21 s.", "Our DFT code, r²SCAN relaxation (4 atoms, 196 k-points, 5 steps): 5 s on 4 vCPUs (Intel Xeon 6975P-C).", "Our DFT code, r²SCAN single point with band energies, 2 runs (4 atoms, 196 k-points): 3 s (bands at 6 k-points) and 4 s (bands at 98 k-points) on 4 vCPUs (Intel Xeon 6975P-C).", "Our DFT code, r²SCAN+SOC single point with band energies (4 atoms, 108 k-points, bands at 9 k-points): 4 s on 4 vCPUs (AMD EPYC 9R45).", "Together these used 2.5 vCPU-minutes."]}}